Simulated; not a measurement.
{"formula": "Ca2PdAuP2", "space_group": "P-6m2", "property": "optical response and colour of a metal", "method": {"name": "r²SCAN", "program": "dft", "known_error": "In our tests on 21 metals, its reflectance near 633 nm missed the measured one by 4 percentage points in the median, but by 19 to 28 in copper, TiN and AuAl₂, and in an earlier test by 38 in VN."}, "notes": ["The spectrum is that of independent particles, without local fields or spin–orbit coupling. The free electrons' damping isn't calculated, but taken as 0.1 eV. The transitions between bands are smeared by 0.1 eV, and their lifetimes, which would smooth peaks and dips, are left out.", "A reflectance is a flat surface's at normal incidence, and the colour is that of its mirror reflection in daylight. They and ε are means over polarisations. The film is free-standing and has that mean ε, and the sunlight is AM1.5G. The sphere is far smaller than the wavelength, and a value for a range is a mean over photon energy. The dip is the lowest clear local minimum from 390 to 750 nm, and its place is only rough.", "The lowest plasmon is taken as the first energy at which ε₁ rises through zero with an ε₂ under 2, or under 5 if that zero is sharp. The strongest peak of energy loss can lie far higher."], "structure": {"cell": {"a": 4.15, "c": 8.194}, "sites": [["Ca", "2g", 0, 0, 0.2407], ["Pd", "1c", "1/3", "2/3", 0], ["Au", "1f", "2/3", "1/3", 0.5], ["P", "1d", "1/3", "2/3", 0.5], ["P", "1e", "2/3", "1/3", 0]], "relaxed_in": "r²SCAN", "starting_structure": "a calculated one from the Open Quantum Materials Database"}, "values": {"unscreened_plasma_energy_of_free_electrons_eV": 4.12, "least_unscreened_plasma_energy_over_polarisations_eV": 0.24, "polarisation_of_plasmon_and_onset": "across c", "lowest_plasmon_eV": 1.59, "interband_onset_eV": 0.55, "width_of_clear_window_above_plasmon_eV": 0.0, "reflectance_percent": {"450 nm": 39, "550 nm": 38, "633 nm": 35, "650 nm": 35}, "permittivity_at_633_nm": {"ε1": 5.0, "ε2": 9.4}, "dip_in_reflectance": {"wavelength_nm": 740, "reflectance_percent": 31}, "interband_ε2": {"0.5 eV": 0.21, "0.75 eV": 15, "1 eV": 15, "1.25 eV": 8.3, "1.5 eV": 6.6, "2 eV": 9.2, "3 eV": 8.3, "5 eV": 8.2}, "colour_CIELAB": {"L*": 68, "a*": -3, "b*": -2, "C*": 4}, "sunlight_absorbed_by_an_opaque_piece_percent": 54, "daylight_through_a_10_nm_film_percent": 40, "width_of_hyperbolic_range_eV": 0.43, "absorption_of_a_small_sphere_in_water_um2_per_um3": {"400 to 700 nm": 18, "700 to 1350 nm": 9.8}, "mean_interband_ε2_from_800_to_2500_nm": 10}, "ground_state": {"method": "r²SCAN", "program": "dft", "energy_above_hull_meV_per_atom": 0, "magnetic_order": "none"}, "notes_on_the_results": {"notes": ["The free electrons' plasma energy is 4.12 eV (5.0 across c and 0.2 along c). The plasmon is given for light polarised across c, where the crystal conducts best. With the transitions between bands, the lowest plasmon lies at 1.59 eV, where that polarisation's ε₁ rises through zero and ε₂, with the free electrons' part, is 4.8. With such a loss a zero counts only if its width is under a fifth of its energy, and this one's width is 0.31 eV. By axis, the lowest plasmons are: 1.59 eV across c and 5.42 eV along c.", "Up to 8 eV, the mean ε₂ of the transitions between bands has local peaks of 22 at 0.9 eV, 11 at 2.4 eV and 9.1 at 5.1 eV. For light polarised across c, the ε₂ of the transitions between bands first reaches 1 at 0.55 eV. It is over 1 at the plasmon, so no clear window, in which it would stay under 1, opens there.", "At 633 nm, depending on the polarisation, it reflects 38% across c and 29% along c, a contrast of 10 points by the unrounded values.", "Between 0.5 and 5 eV, a small sphere of it in water absorbs with its most prominent peak at 1.49 eV, where its cross-section for each volume is 28 μm² per μm³ and ε is −3.6 + 4.0i for the polarisation that absorbs most. By 5 eV that cross-section has risen further, to 40. The sphere's plasmon needs ε₁ near −3.5 and a small ε₂.", "From 1.05 eV to 1.48 eV the crystal is hyperbolic: ε₁ is negative for one polarisation and positive for another, and in both larger in size than ε₂. The loss matters least at 1.36 eV, where ε is −11 + 5.7i across c and 17 + 8.1i along c. Its lower end is set by the negative ε₁, and just beyond it ε is −22 + 22i across c. Its upper end is set by the negative ε₁, and just beyond it ε is −3.6 + 4.0i across c. The next widest such range is from 0.30 to 0.67 eV."]}, "run_times": {"this_property": ["r²SCAN single point with independent-particle optics (6 atoms, 726 k-points, 51 empty bands): 23 min on 4 vCPUs (AMD EPYC)."]}}